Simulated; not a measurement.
{"formula": "NiPd2F8", "space_group": "C2/m", "property": "electric field gradients and quadrupole couplings", "method": {"name": "r²SCAN+U (U = 2.4 eV on Ni)", "program": "our DFT code", "known_error": "In our tests on 74 crystals, none a known magnet or with a U, 83 quadrupole couplings lay typically 10% from the measured ones, but small ones can be far off, and in four salts with nearly degenerate d orbitals Fe's Mössbauer splittings were mostly 1.6 to 3 times too large."}, "notes": ["The gradients are for atoms at rest. Vzz is the tensor's principal value of largest size. A coupling is the size of eQVzz/h, for the isotope's tabulated quadrupole moment Q (Stone, IAEA, INDC(NDS)-0833, 2021). A site's number counts its element's sites in the structure's order.", "The gradient at Ni is less sure than the known error says. In our repeats of gradients over 0.3 × 10²¹ V/m² that passed our other checks, our DFT code's and VASP's sizes differed by over a quarter at 17 of 48 sites of Ni and 12 of 44 of Ir, against 4% of all others.", "The gradients are those of the magnetic state, whose order, uneven filling of the orbitals or slight distortion can give a site a gradient or an asymmetry that the structure's symmetry forbids. Where it makes a site's atoms differ, the largest is given. An NQR line leaves out the hyperfine field of that order, which would split it.", "The remaining notes are on the crystal's structure and ground state.", "r²SCAN+U can choose the wrong magnetic order, or give one to a crystal that really has none."], "caution": "The crystal's structure or ground state is in some doubt; see the notes after the results.", "values": {"sites": {"Ni": {"Vzz_1e21_V_per_m2": -3.0, "asymmetry": 0.13, "Vzz_axis": "towards a neighbouring F", "isotope": "61Ni", "quadrupole_coupling_size_MHz": 11.7, "highest_NQR_line_MHz": 5.88}, "Pd": {"Vzz_1e21_V_per_m2": null}, "F1": {"Vzz_1e21_V_per_m2": 22.0, "asymmetry": 0.23}, "F2": {"Vzz_1e21_V_per_m2": -16.1, "asymmetry": 0.18}, "F3": {"Vzz_1e21_V_per_m2": 20.2, "asymmetry": 0.28}}}, "structure": {"cell": {"a": 9.021, "b": 6.589, "c": 4.544, "beta": 93.46}, "sites": [["Ni", "2a", 0, 0, 0], ["Pd", "4i", 0.375, 0, 0.7515], ["F", "4i", 0.1608, 0, 0.7329], ["F", "4i", 0.4037, 0, 0.2492], ["F", "8j", 0.1205, 0.2059, 0.2384]], "relaxed_in": "r²SCAN+U (U = 2.4 eV on Ni)", "starting_structure": "a calculated one from the Alexandria database"}, "ground_state": {"method": "r²SCAN+U", "program": "our DFT code", "energy_above_hull_meV_per_atom": 76, "magnetic_order": "antiferromagnetic"}, "notes_on_the_results": {"notes": ["In 10²¹ V/m², Vzz comes out as +2.77 (asymmetry 0.56) at Pd. That isn't given as a value, since it's what is left of large parts that cancel, on which our codes have disagreed.", "By Löwdin's projections, Ni's d orbitals hold 8.14 electrons, and dxy + dx²−y² − (dxz + dyz)/2 − dz² is −0.02, with z along the axis of Vzz. These counts move charge from anions to cations, so they compare only between sites with like neighbours, and to about 0.03 electron. A positive imbalance makes Vzz more positive, but uneven p orbitals, which aren't counted, often outweigh it.", "The remaining notes are on the crystal's structure and ground state.", "The crystal has moments on Pd, which has no U, and in our tests on such compounds the gap in r²SCAN+U was typically a third of HSE06's."]}, "run_times": {"this_property": ["Our DFT code, r²SCAN+U single point with electric field gradients (22 atoms, 168 k-points, spin-polarised): 94 s on 16 vCPUs (AMD EPYC).", "Our DFT code, r²SCAN+U single point (22 atoms, 168 k-points, spin-polarised): 2.0 min on 16 vCPUs (AMD EPYC).", "Together these used 57 vCPU-minutes."]}}